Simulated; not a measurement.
{"series": "Core levels of the products of the adsorption of C4F6 on Si₀.₅Ge₀.₅(100)", "what_changes": "how the surface is ended", "about": "These values are gathered from the members' own records, and the series may have further members that aren't given here. A pair of members is compared in the methods that have both. The methods disagree on it if two put it in opposite orders, each by more than any stated margin, and it's otherwise too close to tell if one is within that margin. Signs are counted likewise. A percentage is null where the mean size is within the margin. Agreement between methods doesn't show that they're right.", "quantities": [{"quantity": "C 1s binding energy from the clean face's vacuum level, in eV", "methods_and_checks": ["Plane-wave PAW DFT in VASP 6.6.1, as the difference of total energies with and without a core hole, corrected on a surface for the hole's periodic images. Each functional takes the same structure, which r²SCAN+rVV10 in our DFT code relaxed, mostly from a learned potential's proposal. Each element's binding energies are tied to one measured line, so the functionals' agreement on their size shows little, and it's their changes between members that test them. The runs have a frozen core, and on our test molecules r²SCAN's 2p shifts of Al, Si, P and S were on average 6 to 7% larger than all-electron PySCF's, by up to 0.6 eV, and some metals' were off by as large a share or more. A small shift whose initial- and final-state parts nearly cancel can be off by a larger one. A member with unlike atoms of an element gives the sort that its note names. Unless the quantity names an element, that atom can be of another element from one member to the next, as the one that binds comes first. Outside metals each face has its own zero, its vacuum level, so a change of binding energy between faces includes that of their potentials, and spectra wouldn't show it as it stands. Members can differ in their site and coverage, and their own records have the known errors."], "members": [{"member": "Si₀.₅Ge₀.₅(100)-(2×1), with one H on each dimer atom", "note": "1s of C in C4F6, bonded to 2 F and C, and to Si of the surface; its sort is unchecked against measurements", "r²SCAN": 293.64, "HSE06": 293.81, "PBEsol": 293.53}, {"member": "Si₀.₅Ge₀.₅(100), with OH on each dimer's Si and H on its Ge, on alternate sides of the row", "note": "1s of C in C4F6, bonded to 2 F and C, and to Si of the surface; its sort is unchecked against measurements", "r²SCAN": 293.1, "HSE06": 293.33, "PBEsol": 293.03}], "agreement": {"margin": 0.1, "all methods": {"on_each_member's_sign": {"agree": 2, "disagree": 0}, "on_each_pair's_order": {"agree": 1, "disagree": 0}}, "HSE06 against r²SCAN": {"on_each_member's_sign": {"agree": 2, "disagree": 0}, "on_each_pair's_order": {"agree": 1, "disagree": 0}, "mean_difference": 0.2, "mean_absolute_difference_as_percent_of_the_mean_size": 0.1, "mean_absolute_difference_in_changes_between_members_as_percent_of_their_mean_size": 11.1}, "PBEsol against r²SCAN": {"on_each_member's_sign": {"agree": 2, "disagree": 0}, "on_each_pair's_order": {"agree": 1, "disagree": 0}, "mean_difference": -0.09, "mean_absolute_difference_as_percent_of_the_mean_size": 0.0, "mean_absolute_difference_in_changes_between_members_as_percent_of_their_mean_size": 7.4}}}, {"quantity": "shift from free C4F6's C bonded to 2 F and C, in eV", "methods_and_checks": ["Plane-wave PAW DFT in VASP 6.6.1, as the difference of total energies with and without a core hole, corrected on a surface for the hole's periodic images. Each functional takes the same structure, which r²SCAN+rVV10 in our DFT code relaxed, mostly from a learned potential's proposal. Each element's binding energies are tied to one measured line, so the functionals' agreement on their size shows little, and it's their changes between members that test them. The runs have a frozen core, and on our test molecules r²SCAN's 2p shifts of Al, Si, P and S were on average 6 to 7% larger than all-electron PySCF's, by up to 0.6 eV, and some metals' were off by as large a share or more. A small shift whose initial- and final-state parts nearly cancel can be off by a larger one. A member with unlike atoms of an element gives the sort that its note names. Unless the quantity names an element, that atom can be of another element from one member to the next, as the one that binds comes first. Outside metals each face has its own zero, its vacuum level, so a change of binding energy between faces includes that of their potentials, and spectra wouldn't show it as it stands. Members can differ in their site and coverage, and their own records have the known errors."], "members": [{"member": "Si₀.₅Ge₀.₅(100)-(2×1), with one H on each dimer atom", "note": "1s of C in C4F6, bonded to 2 F and C, and to Si of the surface; counted from free C4F6's C bonded to 2 F and C; its sort is unchecked against measurements", "r²SCAN": -2.46, "HSE06": -2.46, "PBEsol": -2.43}, {"member": "Si₀.₅Ge₀.₅(100), with OH on each dimer's Si and H on its Ge, on alternate sides of the row", "note": "1s of C in C4F6, bonded to 2 F and C, and to Si of the surface; counted from free C4F6's C bonded to 2 F and C; its sort is unchecked against measurements", "r²SCAN": -2.99, "HSE06": -2.94, "PBEsol": -2.93}], "agreement": {"margin": 0.1, "all methods": {"on_each_member's_sign": {"agree": 2, "disagree": 0}, "on_each_pair's_order": {"agree": 1, "disagree": 0}}, "HSE06 against r²SCAN": {"on_each_member's_sign": {"agree": 2, "disagree": 0}, "on_each_pair's_order": {"agree": 1, "disagree": 0}, "mean_difference": 0.025, "mean_absolute_difference_as_percent_of_the_mean_size": 0.9, "mean_absolute_difference_in_changes_between_members_as_percent_of_their_mean_size": 9.4}, "PBEsol against r²SCAN": {"on_each_member's_sign": {"agree": 2, "disagree": 0}, "on_each_pair's_order": {"agree": 1, "disagree": 0}, "mean_difference": 0.045, "mean_absolute_difference_as_percent_of_the_mean_size": 1.7, "mean_absolute_difference_in_changes_between_members_as_percent_of_their_mean_size": 5.7}}}, {"quantity": "F 1s binding energy from the clean face's vacuum level, in eV", "methods_and_checks": ["Plane-wave PAW DFT in VASP 6.6.1, as the difference of total energies with and without a core hole, corrected on a surface for the hole's periodic images. Each functional takes the same structure, which r²SCAN+rVV10 in our DFT code relaxed, mostly from a learned potential's proposal. Each element's binding energies are tied to one measured line, so the functionals' agreement on their size shows little, and it's their changes between members that test them. The runs have a frozen core, and on our test molecules r²SCAN's 2p shifts of Al, Si, P and S were on average 6 to 7% larger than all-electron PySCF's, by up to 0.6 eV, and some metals' were off by as large a share or more. A small shift whose initial- and final-state parts nearly cancel can be off by a larger one. A member with unlike atoms of an element gives the sort that its note names. Unless the quantity names an element, that atom can be of another element from one member to the next, as the one that binds comes first. Outside metals each face has its own zero, its vacuum level, so a change of binding energy between faces includes that of their potentials, and spectra wouldn't show it as it stands. Members can differ in their site and coverage, and their own records have the known errors."], "members": [{"member": "Si₀.₅Ge₀.₅(100)-(2×1), with one H on each dimer atom", "note": "1s of F in C4F6, bonded to C; the mean of 3 at 691.37 and 3 at 691.99 in r²SCAN; its sort is unchecked against measurements", "r²SCAN": 691.68, "HSE06": 691.65, "PBEsol": 691.69}, {"member": "Si₀.₅Ge₀.₅(100), with OH on each dimer's Si and H on its Ge, on alternate sides of the row", "note": "1s of F in C4F6, bonded to C; the mean of 3 at 691.26 and 3 at 693.02 in r²SCAN; its own record has a doubt; its sort is unchecked against measurements. At least one line's energy was slow to settle, probably as electrons drifted into a level that the hole pulls down, so every functional's value may include some or all of that transfer.", "r²SCAN": 692.14, "HSE06": 692.15, "PBEsol": 692.1}], "agreement": {"margin": 0.1, "all methods": {"on_each_member's_sign": {"agree": 2, "disagree": 0}, "on_each_pair's_order": {"agree": 1, "disagree": 0}}, "HSE06 against r²SCAN": {"on_each_member's_sign": {"agree": 2, "disagree": 0}, "on_each_pair's_order": {"agree": 1, "disagree": 0}, "mean_difference": -0.01, "mean_absolute_difference_as_percent_of_the_mean_size": 0.0, "mean_absolute_difference_in_changes_between_members_as_percent_of_their_mean_size": 8.7}, "PBEsol against r²SCAN": {"on_each_member's_sign": {"agree": 2, "disagree": 0}, "on_each_pair's_order": {"agree": 1, "disagree": 0}, "mean_difference": -0.015, "mean_absolute_difference_as_percent_of_the_mean_size": 0.0, "mean_absolute_difference_in_changes_between_members_as_percent_of_their_mean_size": 10.9}}}, {"quantity": "shift from free C4F6's F bonded to C, in eV", "methods_and_checks": ["Plane-wave PAW DFT in VASP 6.6.1, as the difference of total energies with and without a core hole, corrected on a surface for the hole's periodic images. Each functional takes the same structure, which r²SCAN+rVV10 in our DFT code relaxed, mostly from a learned potential's proposal. Each element's binding energies are tied to one measured line, so the functionals' agreement on their size shows little, and it's their changes between members that test them. The runs have a frozen core, and on our test molecules r²SCAN's 2p shifts of Al, Si, P and S were on average 6 to 7% larger than all-electron PySCF's, by up to 0.6 eV, and some metals' were off by as large a share or more. A small shift whose initial- and final-state parts nearly cancel can be off by a larger one. A member with unlike atoms of an element gives the sort that its note names. Unless the quantity names an element, that atom can be of another element from one member to the next, as the one that binds comes first. Outside metals each face has its own zero, its vacuum level, so a change of binding energy between faces includes that of their potentials, and spectra wouldn't show it as it stands. Members can differ in their site and coverage, and their own records have the known errors."], "members": [{"member": "Si₀.₅Ge₀.₅(100)-(2×1), with one H on each dimer atom", "note": "1s of F in C4F6, bonded to C; the mean of 3 at -3.41 and 3 at -2.07 in r²SCAN; counted from free C4F6's F bonded to C (the mean of 4 such atoms, at 694.78 eV in r²SCAN) and free C4F6's F bonded to C (the weighted mean of 6 such atoms, at 694.07 eV in r²SCAN, which lie from 693.71 to 694.79); its sort is unchecked against measurements", "r²SCAN": -2.74, "HSE06": -2.83, "PBEsol": -2.72}, {"member": "Si₀.₅Ge₀.₅(100), with OH on each dimer's Si and H on its Ge, on alternate sides of the row", "note": "1s of F in C4F6, bonded to C; the mean of 3 at -3.16 and 3 at -1.40 in r²SCAN; counted from free C4F6's F bonded to C (the mean of 6 such atoms, at 694.42 eV in r²SCAN, which lie from 693.71 to 694.79); its own record has a doubt; its sort is unchecked against measurements. At least one line's energy was slow to settle, probably as electrons drifted into a level that the hole pulls down, so every functional's value may include some or all of that transfer.", "r²SCAN": -2.28, "HSE06": -2.32, "PBEsol": -2.31}], "agreement": {"margin": 0.1, "all methods": {"on_each_member's_sign": {"agree": 2, "disagree": 0}, "on_each_pair's_order": {"agree": 1, "disagree": 0}}, "HSE06 against r²SCAN": {"on_each_member's_sign": {"agree": 2, "disagree": 0}, "on_each_pair's_order": {"agree": 1, "disagree": 0}, "mean_difference": -0.065, "mean_absolute_difference_as_percent_of_the_mean_size": 2.6, "mean_absolute_difference_in_changes_between_members_as_percent_of_their_mean_size": 10.9}, "PBEsol against r²SCAN": {"on_each_member's_sign": {"agree": 2, "disagree": 0}, "on_each_pair's_order": {"agree": 1, "disagree": 0}, "mean_difference": -0.005, "mean_absolute_difference_as_percent_of_the_mean_size": 1.0, "mean_absolute_difference_in_changes_between_members_as_percent_of_their_mean_size": 10.9}}}, {"quantity": "shift from free C4F6's C bonded to 2 C and F, in eV", "methods_and_checks": ["Plane-wave PAW DFT in VASP 6.6.1, as the difference of total energies with and without a core hole, corrected on a surface for the hole's periodic images. Each functional takes the same structure, which r²SCAN+rVV10 in our DFT code relaxed, mostly from a learned potential's proposal. Each element's binding energies are tied to one measured line, so the functionals' agreement on their size shows little, and it's their changes between members that test them. The runs have a frozen core, and on our test molecules r²SCAN's 2p shifts of Al, Si, P and S were on average 6 to 7% larger than all-electron PySCF's, by up to 0.6 eV, and some metals' were off by as large a share or more. A small shift whose initial- and final-state parts nearly cancel can be off by a larger one. A member with unlike atoms of an element gives the sort that its note names. Unless the quantity names an element, that atom can be of another element from one member to the next, as the one that binds comes first. Outside metals each face has its own zero, its vacuum level, so a change of binding energy between faces includes that of their potentials, and spectra wouldn't show it as it stands. Members can differ in their site and coverage, and their own records have the known errors."], "members": [{"member": "Si₀.₅Ge₀.₅(100)-(2×1), with one H on each dimer atom", "note": "1s of C in C4F6, bonded to 2 C and F; counted from free C4F6's C bonded to 2 C and F; its own record has a doubt; its sort is unchecked against measurements. Its energy was slow to settle, probably as electrons drifted into a level that the hole pulls down, so every functional's value may include some or all of that transfer.", "r²SCAN": -2.31, "HSE06": -2.36, "PBEsol": -2.28}, {"member": "Si₀.₅Ge₀.₅(100), with OH on each dimer's Si and H on its Ge, on alternate sides of the row", "note": "1s of C in C4F6, bonded to F and 2 C, and to Ge of the surface; counted from free C4F6's C bonded to 2 C and F; its sort is unchecked against measurements", "r²SCAN": -2.55, "HSE06": -2.54, "PBEsol": -2.49}], "agreement": {"margin": 0.1, "all methods": {"on_each_member's_sign": {"agree": 2, "disagree": 0}, "on_each_pair's_order": {"agree": 1, "disagree": 0}}, "HSE06 against r²SCAN": {"on_each_member's_sign": {"agree": 2, "disagree": 0}, "on_each_pair's_order": {"agree": 1, "disagree": 0}, "mean_difference": -0.02, "mean_absolute_difference_as_percent_of_the_mean_size": 1.2, "mean_absolute_difference_in_changes_between_members_as_percent_of_their_mean_size": 25.0}, "PBEsol against r²SCAN": {"on_each_member's_sign": {"agree": 2, "disagree": 0}, "on_each_pair's_order": {"agree": 1, "disagree": 0}, "mean_difference": 0.045, "mean_absolute_difference_as_percent_of_the_mean_size": 1.9, "mean_absolute_difference_in_changes_between_members_as_percent_of_their_mean_size": 12.5}}}, {"quantity": "shift from the substrate's own line, of a surface atom that the species has changed, in eV", "methods_and_checks": ["Plane-wave PAW DFT in VASP 6.6.1, as the difference of total energies with and without a core hole, corrected on a surface for the hole's periodic images. Each functional takes the same structure, which r²SCAN+rVV10 in our DFT code relaxed, mostly from a learned potential's proposal. Each element's binding energies are tied to one measured line, so the functionals' agreement on their size shows little, and it's their changes between members that test them. The runs have a frozen core, and on our test molecules r²SCAN's 2p shifts of Al, Si, P and S were on average 6 to 7% larger than all-electron PySCF's, by up to 0.6 eV, and some metals' were off by as large a share or more. A small shift whose initial- and final-state parts nearly cancel can be off by a larger one. A member with unlike atoms of an element gives the sort that its note names. Unless the quantity names an element, that atom can be of another element from one member to the next, as the one that binds comes first. Outside metals each face has its own zero, its vacuum level, so a change of binding energy between faces includes that of their potentials, and spectra wouldn't show it as it stands. Members can differ in their site and coverage, and their own records have the known errors."], "members": [{"member": "Si₀.₅Ge₀.₅(100)-(2×1), with one H on each dimer atom", "note": "2p3/2 of surface Si bonded to H, Si and Ge, and to C of the species; its sort is unchecked against measurements", "r²SCAN": 0.57, "HSE06": 0.59, "PBEsol": 0.46}, {"member": "Si₀.₅Ge₀.₅(100), with OH on each dimer's Si and H on its Ge, on alternate sides of the row", "note": "2p3/2 of surface Si bonded to O, Si and Ge, and to C of the species; its sort is unchecked against measurements", "r²SCAN": 1.29, "HSE06": 1.31, "PBEsol": 1.14}], "agreement": {"margin": 0.1, "all methods": {"on_each_member's_sign": {"agree": 2, "disagree": 0}, "on_each_pair's_order": {"agree": 1, "disagree": 0}}, "HSE06 against r²SCAN": {"on_each_member's_sign": {"agree": 2, "disagree": 0}, "on_each_pair's_order": {"agree": 1, "disagree": 0}, "mean_difference": 0.02, "mean_absolute_difference_as_percent_of_the_mean_size": 2.2, "mean_absolute_difference_in_changes_between_members_as_percent_of_their_mean_size": 0.0}, "PBEsol against r²SCAN": {"on_each_member's_sign": {"agree": 2, "disagree": 0}, "on_each_pair's_order": {"agree": 1, "disagree": 0}, "mean_difference": -0.13, "mean_absolute_difference_as_percent_of_the_mean_size": 14.0, "mean_absolute_difference_in_changes_between_members_as_percent_of_their_mean_size": 5.6}}}]}